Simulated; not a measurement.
{"formula": "Li2FeV(PO4)2(OH)2", "space_group": "P-1", "property": "magnetic ground state among collinear orders", "method": {"name": "r²SCAN+U (U = 2.5 eV on Fe and 1 eV on V)", "program": "dft", "known_error": "On oxides and halides with a U in our tests, it told rightly whether a magnet has a net moment or is an antiferromagnet in 158 of 184, missed measured ordered moments by 0.3 μB on average, and gave an order to 10 of 11 that really have none. Its competing phases and elements may have used any of our builds. Put on one zero, their energies agreed within 0.13 meV per atom in nine of ten, but about one magnetic run in fifty ended in another state."}, "notes": ["The moments are spins alone, and a site's is that within a sphere whose radius is about 0.4 of its atom's shortest bond.", "A label such as O2 counts that element's sites, in the structure's order.", "In our tests on oxides, the gap in r²SCAN with a U missed measured ones by 0.5 eV on average, and was about as often too wide as too narrow."], "caution": "Some of these results are doubtful; see the notes after them.", "structure": {"cell": {"a": 5.112, "b": 5.352, "c": 7.305, "alpha": 106.5, "beta": 108.92, "gamma": 97.6}, "sites": [["Li", "2i", 0.2533, 0.6058, 0.6732], ["Fe", "1a", 0, 0, 0], ["V", "1b", 0, 0, 0.5], ["H", "2i", 0.3598, 0.0628, 0.8443], ["P", "2i", 0.3244, 0.6365, 0.2694], ["O", "2i", 0.1142, 0.659, 0.383], ["O", "2i", 0.1627, 0.9537, 0.7768], ["O", "2i", 0.2675, 0.787, 0.1166], ["O", "2i", 0.3113, 0.3398, 0.1644], ["O", "2i", 0.3686, 0.2486, 0.5688]], "relaxed_in": "r²SCAN+U (U = 2.5 eV on Fe and 1 eV on V)", "starting_structure": "a calculated one from the Alexandria database"}, "values": {"magnetic_order": "antiferromagnetic", "kind_of_order_is_decided_in_this_method": true, "net_moment_μB_per_formula_unit": 0.0, "site_moments_μB": {"Fe": [4.08, -4.08], "V": [1.53, -1.53], "O2": [0.04, -0.04], "O3": [0.06, -0.06], "O4": [0.06, -0.06]}, "list_of_orders": [{"order": "the ground state's order (spins opposed in all of the Fe–V pairs at 3.64 Å, none of the Fe–Fe pairs at 5.12 Å and all at 5.34 Å)", "energy_meV_per_magnetic_atom": -19.5}, {"order": "Fe opposed to V (spins opposed in all of the Fe–V pairs at 3.64 Å, none of the Fe–Fe pairs at 5.12 Å and none at 5.34 Å)", "energy_meV_per_magnetic_atom": -19.0}, {"order": "spins opposed in all of the Fe–V pairs at 3.64 Å, all of the Fe–Fe pairs at 5.12 Å and all at 5.34 Å", "energy_meV_per_magnetic_atom": -18.4}, {"order": "parallel spins", "energy_meV_per_magnetic_atom": 0}]}, "ground_state": {"method": "r²SCAN+U", "program": "dft", "energy_above_hull_meV_per_atom": 1}, "notes_on_the_results": {"notes": ["By their coarse meshes of k-points, the list's energies can be several meV off.", "Spins are opposed in all of the Fe–V pairs at 3.65 Å and in none of the Fe–Fe pairs at 5.11 Å. The spins form alternating (0 1 −2) layers, 3.3 Å apart.", "This is the lowest state found from 13 collinear starts. The list's distances and energies, per Fe or V atom, are from rougher runs with fewer k-points, on the structure relaxed from parallel spins. With the two compared states relaxed and with the full k-points, this state lies 24 meV per Fe or V atom below parallel spins. The list leaves out further states, from −14.5 up.", "The electrons with a U may settle in several states, and this is the lowest that a search found in this cell."]}}